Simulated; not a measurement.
{"formula": "Cs2ZrSb2", "space_group": "Ibam", "property": "refractive index and optical absorption", "method": {"name": "r²SCAN+rVV10 by independent particles, moved to HSE06's gap, without excitons, local fields, phonons or spin–orbit coupling", "program": "dft", "known_error": "In our tests on 54 crystals with direct gaps over 1.2 eV, it missed the refractive index measured below the gap by 3% on average, while Abbe numbers were about a quarter too high, and absorption near the edge was often only half the measured."}, "notes": ["If p, d or f levels of Sb form a band edge, spin–orbit coupling mixes them, which can shrink the spread between polarisations.", "Coordinates of k are in the reciprocal axes of the conventional cell.", "The remaining notes are on the crystal's structure and ground state.", "Without spin–orbit coupling, a narrow gap in r²SCAN+rVV10 of a compound of Sb, Te, Hg or Tl can be too wide as well as too narrow."], "caution": "Some of these results are doubtful; see the notes after them.", "structure": {"cell": {"a": 8.227, "b": 15.456, "c": 7.338}, "sites": [["Cs", "8j", 0.1497, 0.3485, 0], ["Zr", "4a", 0, 0, 0.25], ["Sb", "8j", 0.182, 0.0992, 0]], "relaxed_in": "r²SCAN+rVV10", "starting_structure": "a guess, made by putting other elements into another crystal's structure, and relaxing or resizing it with learned potentials"}, "values": {"refractive_index_at_long_wavelengths": 2.81, "electronic_permittivity": 7.89, "refractive_index_at_589_nm": 2.56, "refractive_index_at_589_nm_by_polarisation": {"along a": 2.46, "along b": 2.48, "along c": 2.73}, "birefringence_at_long_wavelengths": 1.003, "birefringence_at_589_nm": 0.263, "abbe_number": null, "onset_of_direct_absorption_at_1_per_μm_eV": 0.87, "onset_above_band_gap_eV": 0.08, "onset_of_direct_absorption_at_10_per_μm_eV": 1.16, "direct_absorption_at_589_nm_per_μm": 7.5, "efficiency_of_an_ideal_solar_cell_0.5_μm_thick_by_direct_absorption_percent": 24.4}, "ground_state": {"method": "r²SCAN+rVV10", "program": "dft", "energy_above_hull_meV_per_atom": 28, "magnetic_order": "none"}, "notes_on_the_results": {"notes": ["Every transition is moved up by 0.23 eV, which makes the least direct gap 0.86 eV, as in HSE06. The band gap in HSE06 is 0.79 eV, and without phonons nothing is absorbed between the two.", "The transition across r²SCAN+rVV10's least direct gap, at the zone-boundary point k = (0, 1, 0), is allowed: its Kane energy 2|p|²/m is 1.77 eV, as a mean over polarisations (0.00 along a, 0.00 along b and 5.3 along c). That is summed over the 2 transitions within about 0.03 eV of the lowest.", "Some polarisation reaches 1 per μm at 0.86 eV, and at 1.60 eV all of them do, a spread of 0.74 eV. By axis, it is first reached at 1.59 eV along a, 1.01 eV along b and 0.86 eV along c.", "Up to 8 eV, the mean ε₂, smoothed by 0.1 eV, has 6 peaks, of which the lowest in energy and the most prominent are 6.6 at 1.2 eV, 7.3 at 3.0 eV, 7.4 at 3.5 eV and 8.0 at 4.4 eV.", "Light of 589 nm lies above the direct gap, so the index there is the real part of a complex one, which we haven't tested and which can change fast with the wavelength. The mean index rises by 0.2335 from 656 to 486 nm, for an Abbe number of 6.7, which doesn't count, since the crystal absorbs at or near those wavelengths.", "Sunlight (AM1.5G) offers 55.0 mA/cm² above the band gap of 0.79 eV, of which a film 500 nm thick on a mirror, with no reflection at its front, absorbs 52.1 by direct transitions. With only the radiative loss of a perfect absorber with that gap, a film's efficiency would be 24.4%.", "The onsets share the error of HSE06's gap. In our tests on 27 semiconductors to which it gave under 1 eV, HSE06 missed the measured gap by 0.2 eV on average."]}, "run_times": {"this_property": ["HSE06 single point with band energies (10 atoms, 32 k-points, bands at 4 k-points): 42 s on 16 vCPUs (Intel Xeon).", "r²SCAN+rVV10 single point with independent-particle optics (10 atoms, 75 k-points, 147 bands, k·p interpolation between the k-points): 2.9 min on 4 vCPUs (Intel Xeon).", "r²SCAN+rVV10 single point with independent-particle optics (10 atoms, 75 k-points, 1 k-point for the optics, 30 empty bands): 78 s on 4 vCPUs (Intel Xeon).", "Together these used 28 vCPU-minutes."]}}